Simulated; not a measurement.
{"formula": "Sc3TaRh4", "space_group": "P4/mmm", "property": "Bader charges", "method": {"name": "r²SCAN, with Bader's analysis of the density", "program": "our DFT code", "known_error": "In our tests on over 100 crystals, our DFT code's and VASP's mean charges of an element differed by 0.01 e in the median, and by about 0.3 e at most, in perchlorates, where our DFT code's match a calculation with all the electrons."}, "notes": ["Sites are numbered by element in the order of the structure's list, and are given only where an element's atoms differ by 0.05 e or more.", "A Bader charge is not an oxidation state: in a salt it's usually smaller, and in an alloy it also counts how the atoms share the space.", "Our own script averages the atoms' charges, and gives any maximum of the density on a bond between two like atoms of a non-metal or metalloid to those atoms.", "Electrons between the atoms, as in an electride, count as an atom's unless the density has a maximum there.", "The values leave out spin–orbit coupling."], "structure": {"cell": {"a": 3.131, "c": 13.412}, "sites": [["Sc", "1a", 0, 0, 0], ["Sc", "2g", 0, 0, 0.248], ["Ta", "1b", 0, 0, 0.5], ["Rh", "2h", 0.5, 0.5, 0.1256], ["Rh", "2h", 0.5, 0.5, 0.3814]], "relaxed_in": "r²SCAN", "starting_structure": "a calculated one from the Alexandria database"}, "values": {"mean_charges_e": {"Sc": 1.57, "Ta": 1.31, "Rh": -1.5}, "charges_of_unlike_sites_e": {"Rh1": -1.6, "Rh2": -1.4}, "mean_basin_volumes_Å3": {"Sc": 10.2, "Ta": 13.8, "Rh": 21.8}}, "ground_state": {"method": "r²SCAN", "program": "our DFT code", "energy_above_hull_meV_per_atom": 58, "magnetic_order": "none"}, "run_times": {"this_property": ["Our DFT code, r²SCAN single point with Bader charges (8 atoms, 676 k-points): 22 s on 4 vCPUs (AMD EPYC)."]}}